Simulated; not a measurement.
{"formula": "SrAgCrSe3", "space_group": "P2_1/m", "property": "electric field gradients and quadrupole couplings", "method": {"name": "r²SCAN", "program": "dft", "known_error": "In our tests on 74 crystals, none a known magnet or with a U, 83 quadrupole couplings lay typically 10% from the measured ones, but small ones can be far off, and in four salts with nearly degenerate d orbitals Fe's Mössbauer splittings were mostly 1.6 to 3 times too large."}, "notes": ["The gradients are for atoms at rest. Vzz is the tensor's principal value of largest size. A coupling is the size of eQVzz/h, for the isotope's tabulated quadrupole moment Q (Stone, IAEA, INDC(NDS)-0833, 2021). A site's number counts its element's sites in the structure's order.", "The gradients are those of the magnetic state, whose order, uneven filling of the orbitals or slight distortion can give a site a gradient or an asymmetry that the structure's symmetry forbids. Where it makes a site's atoms differ, the largest is given. An NQR line leaves out the hyperfine field of that order, which would split it.", "The remaining notes are on the crystal's structure and ground state.", "r²SCAN can choose the wrong magnetic order, or give one to a crystal that really has none."], "caution": "Some of these results are doubtful; see the notes after them.", "values": {"sites": {"Ag": {"Vzz_1e21_V_per_m2": 2.95, "asymmetry": 0.68}, "Sr": {"Vzz_1e21_V_per_m2": 1.66, "asymmetry": 0.26, "isotope": "87Sr", "quadrupole_coupling_size_MHz": 12.2, "highest_NQR_line_MHz": 2.03}, "Cr": {"Vzz_1e21_V_per_m2": 0.71, "asymmetry": 0.97, "isotope": "53Cr", "quadrupole_coupling_size_MHz": 2.57, "highest_NQR_line_MHz": 1.47}, "Se1": {"Vzz_1e21_V_per_m2": -6.98, "asymmetry": 0.14}, "Se2": {"Vzz_1e21_V_per_m2": -5.3, "asymmetry": 0.19}, "Se3": {"Vzz_1e21_V_per_m2": 11.7, "asymmetry": 0.88}}}, "structure": {"cell": {"a": 7.674, "b": 3.991, "c": 9.308, "beta": 107.11}, "sites": [["Ag", "2e", 0.089, 0.25, 0.0967], ["Sr", "2e", 0.2301, 0.25, 0.7726], ["Cr", "2e", 0.6736, 0.25, 0.6487], ["Se", "2e", 0.1087, 0.25, 0.3789], ["Se", "2e", 0.5493, 0.25, 0.3678], ["Se", "2e", 0.7037, 0.25, 0.9499]], "relaxed_in": "r²SCAN", "starting_structure": "a calculated one from the Open Quantum Materials Database"}, "ground_state": {"method": "r²SCAN", "program": "dft", "energy_above_hull_meV_per_atom": 78, "magnetic_order": "ferromagnetic", "kind_of_order_is_decided_in_this_method": false}, "notes_on_the_results": {"notes": ["By Löwdin's projections, Cr's d orbitals hold 4.70 electrons, and dxy + dx²−y² − (dxz + dyz)/2 − dz² is 0.00, with z along the axis of Vzz. These counts move charge from anions to cations, so they compare only between sites with like neighbours, and to about 0.03 electron. A positive imbalance makes Vzz more positive, but uneven p orbitals, which aren't counted, often outweigh it.", "Where the asymmetry is near 1, Vzz's sign and axis say little.", "The remaining notes are on the crystal's structure and ground state.", "The magnetic order is undecided, since the lowest states are too close to rank with confidence.", "The gap depends on the order: in r²SCAN and on the same k-points, another state, with opposed spins and no net moment, has a gap that is 0.10 eV wider.", "Without a U, the gap in r²SCAN of a compound with moments on an open d shell can be several times too narrow."]}, "run_times": {"this_property": ["r²SCAN single point with electric field gradients (12 atoms, 160 k-points, spin-polarised): 31 s on 16 vCPUs (AMD EPYC).", "r²SCAN single point (12 atoms, 160 k-points, spin-polarised): 39 s on 16 vCPUs (AMD EPYC).", "Together these used 19 vCPU-minutes."]}}